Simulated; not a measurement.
{"formula": "Ta4Co5As5", "space_group": "I-4", "property": "relaxed structure and formation energy", "method": {"name": "r²SCAN", "program": "dft", "known_error": "On compounds other than oxides and halides in our tests, it missed measured formation enthalpies by 0.06 eV per atom and volumes by 1.6% on average. Its competing phases and elements may have used one too. Put on one zero, their energies agreed within 0.13 meV per atom in nine of ten, but about one magnetic run in fifty ended in another state."}, "notes": ["A learned potential took the relaxation's first steps, and DFT finished it. No distortion of lower symmetry was looked for, except any that an order of spins or orbitals brings, so the crystal may be unstable against one.", "The values with spin–orbit coupling rest on a further run, with no atom moved. All the others leave it out.", "The hull is built from a list of measured and predicted phases of these elements, in the same method. Most of those were relaxed by a learned potential and then loosely by DFT, which in a few left the potential's cell as it was.", "In our tests the cohesive energies of 22 transition metals missed by 0.4 eV per atom on average, and a compound carries its elements' errors in proportion.", "A label such as Co1 counts that element's sites, in the structure's order.", "The formation energy is relative to bcc Ta, ferromagnetic fcc Co (lower in r²SCAN than its usual form) and black As (not its usual form).", "Our list of phases has no other structure of this formula, so none was compared.", "r²SCAN puts the magnetic metals Cr, Fe and Co too low in energy beside many of their compounds, so one that has been made can seem unstable, most of all where that element is among its competing phases. In our tests, the formation energies of CoSb, Co₂P, Zr₂Co, HfCo₂, FeGe, FeSi and Cr₃Si lay about 0.1 to 0.2 eV per atom above measured ones, but those of Pt's alloys with Cr or Fe (CrPt₃, FePt, FePt₃ and Fe₃Pt) lay about as far below.", "The gap in r²SCAN is typically 20 to 30% too narrow, by our tests."], "structure": {"cell": {"a": 8.854, "c": 5.656}, "sites": [["Ta", "8g", 0.0979, 0.2003, 0.2517], ["Co", "2a", 0, 0, 0], ["Co", "8g", 0.1061, 0.7095, 0.4876], ["As", "2c", 0, 0.5, 0.25], ["As", "8g", 0.0946, 0.2124, 0.7512]], "relaxed_in": "r²SCAN", "before_relaxation": {"source": "a calculated one from the Open Quantum Materials Database", "space_group": "I-4", "cell": {"a": 8.914, "c": 5.697}, "sites": [["Ta", "8g", 0.0977, 0.2001, 0.2517], ["Co", "2a", 0, 0, 0], ["Co", "8g", 0.1061, 0.7091, 0.4878], ["As", "2c", 0, 0.5, 0.25], ["As", "8g", 0.0945, 0.2126, 0.7512]]}}, "values": {"formation_energy_eV_per_atom": -0.443, "energy_above_hull_meV_per_atom": 0, "cohesive_energy_eV_per_atom": 5.43, "band_gap_eV": 1.36, "gap_is_direct": false, "least_direct_gap_eV": 1.38, "density_g_per_cm3": 10.43, "volume_Å3_per_atom": 15.84, "magnetic_order": "none", "formation_energy_with_spin_orbit_eV_per_atom": -0.44, "band_gap_with_spin_orbit_eV": 1.34, "least_direct_gap_with_spin_orbit_eV": 1.38, "dimensions_of_bonding": 3, "is_polar": false, "nearest_neighbours_Å": {"Ta–Co": 2.38, "Co–As": 2.39}, "neighbours": {"Ta": "4 Co (1 at 2.38, 2 at 2.40 and 1 at 2.43 Å) and 6 As at 2.79 to 2.90 Å", "Co1": "4 Ta at 2.43 Å and 4 As at 2.49 Å [CoAs₄ tetrahedron]", "Co2": "3 Ta (1 at 2.38 and 2 at 2.40 Å) and 4 As at 2.39 to 2.48 Å [CoAs₄ tetrahedron, angles 103 to 115°]", "As1": "4 Co at 2.48 Å and 4 Ta at 2.79 Å", "As2": "4 Co at 2.39 to 2.49 Å and 5 Ta (1 at 2.80, 3 at 2.83 and 1 at 2.90 Å)"}, "shortest_distances_of_other_pairs_Å": {"Co–Co": 3.87, "Ta–Ta": 3.95}, "lowest_mixture_of_other_formulas": [{"formula": "TaAs", "space_group": "I4_1md", "share_of_atoms": 0.571, "formation_energy_eV_per_atom": -0.636, "structure_is_from": "the Materials Project"}, {"formula": "Co", "share_of_atoms": 0.321}, {"formula": "CoAs2", "space_group": "P2_1/c", "share_of_atoms": 0.107, "formation_energy_eV_per_atom": -0.277, "structure_is_from": "the Materials Project"}], "energy_above_that_mixture_meV_per_atom": -50}, "notes_on_the_results": {"notes": ["Through its 6 As, Ta shares faces with 4 Co, edges with 9 Ta, and corners with 5 Ta (Ta–As–Ta 175 to 180°) and 12 Co. Through its 4 As, Co1 shares faces with 4 Ta, and corners with 8 Ta and 12 Co (Co–As–Co 105 to 108°). Through its 4 As, Co2 shares faces with 3 Ta, and corners with 10 Ta and 12 Co (Co–As–Co 105 to 120°).", "The relaxed crystal is itself among the listed phases, one from OQMD.", "No moments survive from a start with parallel spins.", "The band gap is indirect, from a point near k = (0, 0, 0.58) to a point near k = (0.67, 0, 0). The least direct gap lies at a point near k = (0, 0, 0.61). Here k is in the reciprocal axes of the conventional cell."]}, "run_times": {"relaxation_and_ground_state": ["The learned potential PET-OMat, first guess at the structure, which DFT may not use (14 atoms): 10 s on 4 vCPUs (AMD EPYC).", "r²SCAN single point, 3 runs (14 atoms): from 11 s (32 k-points) to 58 s (45 k-points, spin-polarised) on 4 vCPUs (AMD EPYC), summing to 1.8 min.", "r²SCAN relaxation (14 atoms, 45 k-points, 5 steps): 30 s on 4 vCPUs (AMD EPYC).", "r²SCAN single point with band energies, 4 runs (14 atoms, 45 k-points): from 20 s (bands at 17 k-points) to 41 s (bands at 49 k-points) on 4 vCPUs (AMD EPYC), summing to 2.1 min.", "r²SCAN+SOC single point with band energies (14 atoms, 32 k-points, bands at 10 k-points): 24 s on 16 vCPUs (AMD EPYC).", "Together these used 25 vCPU-minutes."]}}